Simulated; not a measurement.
{"formula": "Rb2K3TlF6", "space_group": "C2/m", "property": "relaxed structure and formation energy", "method": {"name": "r²SCAN", "program": "our DFT code", "known_error": "On oxides and halides in our tests, it missed measured formation enthalpies by 0.07 eV per atom and volumes by 1% on average. Its competing phases and elements may have used any of our builds. Put on one zero, their energies agreed within 0.13 meV per atom in nine of ten, but about one magnetic run in fifty ended in another state."}, "notes": ["A learned potential took the relaxation's first steps, and DFT finished it. No distortion of lower symmetry was looked for, except any that an order of spins or orbitals brings, so the crystal may be unstable against one.", "The values with spin–orbit coupling rest on a further run, with no atom moved. All the others leave it out. In our tests on six compounds, our DFT code and VASP differed by 0.01 eV per atom on average in the coupling's effect on the formation energy.", "The hull is built from a list of measured and predicted phases of these elements, in the same method. Most of those were relaxed by a learned potential and then loosely by DFT, which in a few left the potential's cell as it was.", "Without spin–orbit coupling, which lowers free atoms of Tl, Pb, Bi and Po, the cohesive energy is too high.", "A label such as K1 counts that element's sites, in the structure's order.", "The formation energy is relative to bcc Rb, bcc K, hcp Tl and F₂ molecules.", "Our list of phases has no other structure of this formula, so none was compared.", "Without spin–orbit coupling, the gap in r²SCAN of a halide of Tl or Pb is typically about 10% too narrow.", "With spin–orbit coupling a gap in r²SCAN is usually too narrow, so it needn't be nearer the real one than the gap without."], "structure": {"cell": {"a": 16.856, "b": 3.854, "c": 7.754, "beta": 103.48}, "sites": [["Rb", "4i", 0.3336, 0, 0.1679], ["K", "2a", 0, 0, 0], ["K", "4i", 0.3341, 0, 0.6664], ["Tl", "2c", 0, 0, 0.5], ["F", "4i", 0.1631, 0, 0.0917], ["F", "4i", 0.1691, 0, 0.5738], ["F", "4i", 0.4967, 0, 0.7578]], "relaxed_in": "r²SCAN", "before_relaxation": {"source": "a calculated one from the Alexandria database", "space_group": "C2/m", "cell": {"a": 17.157, "b": 3.926, "c": 7.891, "beta": 103.45}, "sites": [["Rb", "4i", 0.3336, 0, 0.1679], ["K", "2a", 0, 0, 0], ["K", "4i", 0.3341, 0, 0.6666], ["Tl", "2c", 0, 0, 0.5], ["F", "4i", 0.1634, 0, 0.0905], ["F", "4i", 0.1688, 0, 0.5747], ["F", "4i", 0.4969, 0, 0.7569]]}}, "values": {"formation_energy_eV_per_atom": -2.723, "energy_above_hull_meV_per_atom": 12, "cohesive_energy_eV_per_atom": 3.67, "band_gap_eV": 4.56, "gap_is_direct": true, "least_direct_gap_eV": 4.56, "density_g_per_cm3": 4.11, "volume_Å3_per_atom": 20.41, "magnetic_order": "none", "formation_energy_with_spin_orbit_eV_per_atom": -2.708, "band_gap_with_spin_orbit_eV": 4.28, "least_direct_gap_with_spin_orbit_eV": 4.28, "dimensions_of_bonding": 3, "is_polar": false, "nearest_neighbours_Å": {"K–F": 2.67, "Tl–F": 2.77, "Rb–F": 2.78}, "neighbours": {"Rb": "6 F (1 at 2.78, 2 at 2.79 and 3 at 2.80 Å) [RbF₆ octahedron]", "K1 and K2": "6 F at 2.67 to 2.70 Å [KF₆ octahedron]", "Tl": "6 F (2 at 2.77 and 4 at 2.79 Å) [TlF₆ octahedron]", "F1": "3 K (1 at 2.67 and 2 at 2.68 Å) and 3 Rb at 2.80 Å", "F2": "3 K (2 at 2.67 and 1 at 2.70 Å), 1 Tl at 2.77 Å and 2 Rb at 2.79 Å", "F3": "3 K (1 at 2.67 and 2 at 2.68 Å), 1 Rb at 2.78 Å and 2 Tl at 2.79 Å"}, "shortest_distances_of_other_pairs_Å": {"Rb–Tl": 3.85, "K–K": 3.85, "Rb–Rb": 3.85, "Tl–Tl": 3.85, "K–Tl": 3.86, "Rb–K": 3.86}, "lowest_mixture_of_other_formulas": [{"formula": "KF", "space_group": "Fm-3m", "share_of_atoms": 0.5, "formation_energy_eV_per_atom": -2.929, "structure_is_from": "the Materials Project"}, {"formula": "RbF", "space_group": "Fm-3m", "share_of_atoms": 0.333, "formation_energy_eV_per_atom": -2.87, "structure_is_from": "the Materials Project"}, {"formula": "TlF", "space_group": "Pbcm", "share_of_atoms": 0.167, "formation_energy_eV_per_atom": -1.882, "structure_is_from": "the Materials Project"}], "energy_above_that_mixture_meV_per_atom": 12}, "notes_on_the_results": {"notes": ["Through its 6 F, Tl shares edges with 2 Tl. That count leaves out Rb and K.", "No moments survive from a start with parallel spins.", "The band gap is direct, at the zone-boundary point k = (0.5, 0.5, −0.5). The conduction bands are as low at the zone-boundary point k = (0.5, 0.5, 0), to within 0.01 eV. Here k is in the reciprocal axes of the conventional cell."]}, "run_times": {"relaxation_and_ground_state": ["The learned potential PET-MAD, first guess at the structure, which DFT may not use (12 atoms): 17 s on 4 vCPUs (AMD EPYC).", "Our DFT code, r²SCAN single point, 3 runs (12 atoms): from 7 s (24 k-points) to 25 s (160 k-points) on 4 vCPUs (Intel Xeon), summing to 49 s.", "Our DFT code, r²SCAN relaxation (12 atoms, 36 k-points, 4 steps): 13 s on 4 vCPUs (Intel Xeon).", "Our DFT code, r²SCAN single point with band energies (12 atoms, 36 k-points, bands at 90 k-points): 13 s on 16 vCPUs (Intel Xeon).", "Our DFT code, r²SCAN single point with band energies (12 atoms, 36 k-points, bands at 45 k-points): 17 s on 4 vCPUs (Intel Xeon).", "Our DFT code, r²SCAN+SOC single point with band energies, 2 runs (12 atoms, 24 k-points): 7 s (bands at 13 k-points) and 13 s (with a search for the band edges over many further k-points) on 16 vCPUs (Intel Xeon).", "Together these used 15 vCPU-minutes."]}}